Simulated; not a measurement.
{"film": "amorphous In–Ga–Zn oxide (In:Ga:Zn = 1:1:2)", "defect": "one added H", "method": "Plane-wave PAW DFT in VASP 6.6.1, with the potentials In_d, Ga_d_GW, Zn, O and H, at 450 eV, in a periodic amorphous cell of about 72 metal atoms, made self-consistent at the one k-point (¼, ¼, ¼). Each run begins with a rough one in PBEsol, which in a charged cell gives a BRMIX warning, as it starts from neutral atoms. Every run is a single point at a structure that r²SCAN relaxed in our DFT code, in a cell that a learned potential had quenched. A defect's structure is a minimum from a search about one site. It needn't be the lowest there, nor its charge the stable one. The cell has one defect for about 100 O, and a uniform background cancels any charge. Its O are matched to the perfect film's by the least movement, which also names any vacant site, and a distance from the defect is from the nearest of that site and its H. The O K edge is the absorption of X-rays by one O's 1s electron, in the dipole approximation, as the mean of three polarisations. The cell is made self-consistent, without spin, with a whole 1s electron or half of one taken from that O and from the cell, in the meta-GGA r²SCAN or LAK. With that density held, the empty levels are found at four special k-points. A line's energy is its level, plus the cost in total energy of the whole hole in the same functional, plus one constant for each method, which puts crystalline ZnO's highest peak at 537.6 eV, the median of seven published spectra, which span 1.1 eV. Lines are Gaussians, 1 eV wide at half height, and there are no vibrations or excitations of a second electron. Everything is for 528 to 548 eV. The edge is where the cross-section first reaches 0.25 Mb, the mean energy is weighted by it, and a peak is a maximum that stands out by 3% of the highest. An initial-state shift is the depth of r²SCAN's 1s level with no hole, less the mean in the perfect cell. For that, the levels of the half of the atoms that lie furthest from the defect are aligned with the perfect cell's. The O is the hydroxyl's, or at a vacancy the one within 4 Å whose level the vacancy changes most, up or down. It's compared with the O at the same site of the perfect film. A film's spectrum would be the mean over all its O. The initial-state shifts aren't corrected for the charged defect's periodic images or background. In, Ga and Zn count as bonded to O within 2.65, 2.35 and 2.5 Å, and to H within 2.45, 2.2 and 2.25, and H to O within 1.3.", "film's_making": "The film is modelled by 8 cubic, periodic and stoichiometric cells of 162 atoms, with no surface and no hydrogen of their own. A learned potential cooled each from a melt, at 30 K/ps from 1,900 to 700 K, at no pressure. Most compositions were cooled more slowly, but those like this one then tend to crystallise. r²SCAN relaxed the cells to zero pressure, though a cube keeps a shear stress of about 1 GPa, and aged them: it put a vacancy (neutral, and +2) or a proton at each O, or a hydride beside each metal atom, relaxed, undid that and relaxed again, and kept any form that was over 0.04 eV lower with no O–O or metal–metal bond. A wider search can still find lower ones. A sputtered or ALD film isn't made so, and its structure may differ.", "known_errors": "At three sites in r²SCAN with a whole hole, a 3×3×3 mesh in place of the four k-points changed the cross-section by 1% on average, and moved the edge and peaks by at most 0.1 eV, though a faint peak can come or go. No larger cell was tried, and no second code has repeated a spectrum.", "lab_check": "Six measured peaks of crystalline β-Ga₂O₃, In₂O₃ and Mg(OH)₂ were compared with our nearest ones. On the scale that we had fixed beforehand, from the highest peaks of ZnO and MgO, r²SCAN's with a whole hole were 1.0 eV off on average, or 30% of the peaks' spacing, which misses our bar of 15%. That matched different peaks of MgO, so after seeing the spectra we set the scale here on ZnO alone. On it the miss is 0.5 eV (15%) with a whole hole in either functional, which is no fresh test. Half a hole does as well on the oxides, but gives no separate first peak in the hydroxide. The heights weren't checked, and we found no measured spectrum of a film like these or of a defect.", "series": "O K edges: added H atoms in amorphous In–Ga–Zn oxide (In:Ga:Zn = 1:1:2)", "cell": {"name": "cell 8, site 130", "atoms_with_no_defect": "In18 Ga18 Zn36 O90", "side_Å": 12.73, "film's_density_g/cm³": 5.67}, "charge": "+1", "hydrogen_is": "a hydroxyl", "atoms_within_4_Å_of_the_defect_or_described_below,_by_their_numbers_in_this_cell,_xyz_in_Å": "H 162: 0.00 0.00 0.00; O 99: 0.70 -0.58 0.33; Zn 52: 1.28 0.22 2.06; O 117: -2.18 -1.23 -0.02; O 88: -0.58 0.69 2.43; In 13: -0.59 -2.55 0.41; O 84: 1.04 0.49 -2.40; In 0: 2.27 -0.82 -1.29; O 86: 0.28 -2.38 -1.59; Zn 69: 1.38 2.26 -1.22; O 90: -1.67 0.75 -2.29; Zn 39: -1.03 2.33 1.52; Ga 32: -2.82 0.21 -0.99; In 15: -0.53 -0.91 -2.83; O 139: 0.37 3.03 0.44; O 155: -2.91 1.24 0.56; In 8: -2.57 -0.56 1.96; O 130: 3.14 1.21 -0.87; O 133: -1.35 -2.23 2.51; O 118: 2.93 -2.22 0.04; O 125: 2.99 1.14 2.05; O 78: 1.89 -1.23 3.19; O 152: 0.00 3.12 -2.41", "O": "atom 99", "is": "a hydroxyl's O", "neighbours_(and_how_many_O_each_metal_has)": "Zn at 1.99 Å (4 O), In at 2.27 Å (6 O), In at 2.36 Å (6 O); H at 0.967 Å", "from_the_defect_Å": 0.97, "in_the_perfect_film": "Zn at 1.89 Å (4 O), In at 2.12 Å (6 O), In at 2.13 Å (6 O)", "moved_from_there_Å": 0.07, "initial-state_shift_in_r²SCAN_eV": 0.97, "of_which_the_change_from_the_perfect_film_eV": 1.91, "absorption_in_the_perfect_film": {"cross-section_in_Mb_at_every_0.5_eV_from_528_eV": {"r²SCAN, whole hole": "0.00 0.00 0.00 0.01 0.04 0.10 0.23 0.43 0.63 0.73 0.67 0.57 0.55 0.62 0.63 0.61 0.66 0.74 0.79 0.79 0.76 0.69 0.64 0.63 0.60 0.54 0.43 0.34 0.31 0.33 0.35 0.40 0.47 0.47 0.42 0.40 0.40 0.40 0.39 0.38 0.36", "r²SCAN, half a hole": "0.00 0.00 0.01 0.04 0.09 0.17 0.29 0.45 0.64 0.76 0.70 0.59 0.64 0.67 0.66 0.71 0.77 0.81 0.84 0.89 0.89 0.82 0.79 0.82 0.83 0.71 0.54 0.43 0.39 0.39 0.42 0.50 0.55 0.52 0.48 0.47 0.47 0.45 0.43 0.41 0.41", "LAK, whole hole": "0.00 0.00 0.00 0.01 0.04 0.11 0.25 0.44 0.63 0.72 0.64 0.56 0.56 0.62 0.62 0.60 0.63 0.71 0.76 0.76 0.71 0.64 0.61 0.60 0.58 0.52 0.42 0.34 0.32 0.34 0.36 0.41 0.47 0.46 0.42 0.40 0.40 0.39 0.37 0.36 0.34"}, "peaks_in_eV_(and_Mb)": {"r²SCAN, whole hole": "532.5 (0.73), 537.1 (0.79), 544.2 (0.48)", "r²SCAN, half a hole": "532.6 (0.76), 537.7 (0.90), 539.8 (0.84), 544.0 (0.55)", "LAK, whole hole": "532.4 (0.72), 534.7 (0.63), 537.1 (0.77), 544.2 (0.48)"}, "edge_eV": {"r²SCAN, whole hole": 531.05, "r²SCAN, half a hole": 530.83, "LAK, whole hole": 530.99}, "mean_energy_eV": {"r²SCAN, whole hole": 538.58, "r²SCAN, half a hole": 538.67, "LAK, whole hole": 538.54}}, "absorption_with_the_defect": {"cross-section_in_Mb_at_every_0.5_eV_from_528_eV": {"r²SCAN, whole hole": "0.00 0.00 0.00 0.00 0.00 0.00 0.00 0.00 0.02 0.07 0.19 0.46 0.93 1.32 1.22 0.99 0.87 0.76 0.71 0.68 0.66 0.69 0.76 0.81 0.80 0.72 0.64 0.63 0.72 0.72 0.59 0.46 0.40 0.34 0.33 0.36 0.38 0.40 0.39 0.37 0.39", "r²SCAN, half a hole": "0.00 0.00 0.00 0.00 0.00 0.00 0.00 0.00 0.01 0.05 0.13 0.27 0.49 0.76 0.93 0.99 0.98 0.92 0.83 0.78 0.79 0.84 0.86 0.90 0.95 0.89 0.79 0.79 0.89 0.91 0.77 0.63 0.52 0.45 0.43 0.45 0.50 0.49 0.44 0.45 0.45", "LAK, whole hole": "0.00 0.00 0.00 0.00 0.00 0.00 0.00 0.00 0.02 0.09 0.24 0.53 1.00 1.32 1.18 0.94 0.83 0.74 0.69 0.67 0.64 0.65 0.72 0.78 0.78 0.69 0.61 0.60 0.67 0.70 0.59 0.46 0.40 0.35 0.32 0.35 0.38 0.39 0.39 0.36 0.38"}, "peaks_in_eV_(and_Mb)": {"r²SCAN, whole hole": "534.6 (1.34), 539.6 (0.81), 542.2 (0.74)", "r²SCAN, half a hole": "535.6 (0.99), 540.0 (0.95), 542.3 (0.93), 546.2 (0.50)", "LAK, whole hole": "534.6 (1.32), 539.7 (0.79), 542.3 (0.71)"}, "edge_eV": {"r²SCAN, whole hole": 533.15, "r²SCAN, half a hole": 533.44, "LAK, whole hole": 533.02}, "mean_energy_eV": {"r²SCAN, whole hole": 539.26, "r²SCAN, half a hole": 539.96, "LAK, whole hole": 539.2}}, "change_from_the_perfect_film_eV": {"edge": {"r²SCAN, whole hole": 2.1, "r²SCAN, half a hole": 2.61, "LAK, whole hole": 2.03}, "mean energy": {"r²SCAN, whole hole": 0.68, "r²SCAN, half a hole": 1.29, "LAK, whole hole": 0.66}}, "run_times": ["r²SCAN ground state, with core levels and field gradients, in VASP, 2 runs (162 to 163 atoms): 724 to 765 s each on 16 vCPUs (AMD EPYC).", "r²SCAN single point with a core hole, and its absorption at that density, in VASP, 2 runs (162 to 163 atoms): 1,785 to 2,703 s each on 16 vCPUs (AMD EPYC).", "r²SCAN single point with half a core hole, and its absorption at that density, in VASP, 2 runs (162 to 163 atoms): 1,558 to 2,314 s each on 16 vCPUs (AMD EPYC).", "LAK single point with a core hole, and its absorption at that density, in VASP, 2 runs (162 to 163 atoms): 2,228 to 2,726 s each on 16 vCPUs (AMD EPYC).", "LAK ground state, with core levels and field gradients, in VASP, 2 runs (162 to 163 atoms): 1,160 to 1,578 s each on 16 vCPUs (AMD EPYC, Intel Xeon)."]}